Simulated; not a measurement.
{"formula": "Zn4SeS3", "space_group": "P-43m", "property": "a dopant's or impurity's charge states, levels and formation energy", "of": {"defect": "Mo on Zn's site"}, "series": ["Guests on Zn's site in Zn4SeS3 (P-43m)", "Mo on Zn's site in different crystals"], "results": {"r²SCAN": {"method": {"name": "r²SCAN supercell at one k-point, searched from several starting structures in PBEsol, corrected for its size, and set against HSE06's band edges, with the energies of the states that are stable or nearly so from a larger supercell of 96 atoms", "program": "VASP 6.6.1 for the supercells and the alignment of the band edges, and our DFT code for the host's permittivities, gap in HSE06 and competing phases, with our own scripts for the search, the relaxations and the size correction", "known_error": "As it's run here, against 33 measured levels of 4d and 5d metals on a site (21 in Si or Ge), this method was 0.18 eV off on average, or 14% of the gap (35% at worst), and mostly too high, where guessing mid-gap is 26% off. Any that it didn't find in the gap (5) count as at its edge. That passed our mark. The tests of the method as it's run here weren't blind: the calculation, and our rules for which values count, were refined after results on those cases had been seen, though nothing was fitted to them. Formation energies were checked only for 8 interstitial 3d metals in Si, and were 0.43 eV (16%) from measured ones on average, and mostly too low.", "formation_energies": "They are VASP's, all lowered by 0.02 eV, which is our DFT code's difference from it on single points at a charge of +1, each with its own elements. That is because VASP's PAW files here are lighter."}, "values": {"host_band_gap_in_HSE06_eV": 3.03, "stable_charges": [2, 1, 0, -1], "transition_levels": [{"charges": "+2/+1", "above_valence_band_eV": 1.18, "below_conduction_band_eV": 1.85}, {"charges": "+1/0", "above_valence_band_eV": 1.88, "below_conduction_band_eV": 1.16}, {"charges": "0/-1", "above_valence_band_eV": 2.59, "below_conduction_band_eV": 0.44}], "formation_energy_with_fermi_level_at_valence_band_top_eV": {"+3": 0.24, "+2": -0.18, "+1": 1.0, "0": 2.88, "-1": 5.47, "-2": 8.79}, "formation_energy_with_fermi_level_in_mid_gap_eV": 2.52, "growth_for_these_energies": {"favours_the_defect": "most", "chemical_potentials_from_elements_at_0_K_eV": {"Mo": 0.0, "Zn": -0.5}, "in_equilibrium_with": ["the phases into which the crystal would decompose, in its place", "elemental Mo", "solid MoS₂ from the Materials Project", "solid ZnS from the Materials Project"]}, "unpaired_electrons": {"+2": 2, "+1": 3, "0": 4, "-1": 5}}, "bader_charges": {"method": "Bader's partition of r²SCAN's density in our DFT code, on VASP's structures and spins, in units of e. They are usually much smaller than formal charges.", "by_the_cell's_charge": {"+2": {"guest": 1.47, "atom_that_it_replaces": 0.93, "nearest_neighbours": [{"element": "Se", "count": 1, "mean_charge": -0.72, "in_the_perfect_crystal": -0.84}, {"element": "S", "count": 3, "mean_charge": -0.88, "in_the_perfect_crystal": -0.97}]}, "+1": {"guest": 1.32, "atom_that_it_replaces": 0.93, "nearest_neighbours": [{"element": "Se", "count": 1, "mean_charge": -0.77, "in_the_perfect_crystal": -0.84}, {"element": "S", "count": 3, "mean_charge": -0.96, "in_the_perfect_crystal": -0.97}]}, "0": {"guest": 1.09, "atom_that_it_replaces": 0.93, "nearest_neighbours": [{"element": "Se", "count": 1, "mean_charge": -0.87, "in_the_perfect_crystal": -0.84}, {"element": "S", "count": 3, "mean_charge": -1.0, "in_the_perfect_crystal": -0.97}]}, "−1": {"guest": 0.77, "atom_that_it_replaces": 0.93, "nearest_neighbours": [{"element": "Se", "count": 1, "mean_charge": -0.89, "in_the_perfect_crystal": -0.84}, {"element": "S", "count": 3, "mean_charge": -1.04, "in_the_perfect_crystal": -0.97}]}}}, "second_code": {"method": "Our DFT code repeated the stable states in r²SCAN as single points on VASP's structures and spins, with its own PAW files and its own energies of the elements. It then searched each for a lower electronic state, with the spin free and the atoms held. The structures, the band edges, any change in a larger supercell and any hydrogen-like estimate are taken from the first calculation, so those aren't checked.", "levels_above_valence_band": {"(+2/+1)": {"VASP_eV": 1.18, "dft_eV": 1.18, "difference_as_percent_of_the_gap": 0.0}, "(+1/0)": {"VASP_eV": 1.88, "dft_eV": 1.88, "difference_as_percent_of_the_gap": 0.0}, "(0/−1)": {"VASP_eV": 2.59, "dft_eV": 2.6, "difference_as_percent_of_the_gap": 0.1}}, "formation_energy_from_the_elements_in_mid_gap": {"VASP_eV": 3.04, "dft_eV": 3.02, "difference_as_percent": -0.6}, "search_by_charge": {"+2": "It found no state more than 0.05 eV lower.", "+1": "It found no state more than 0.05 eV lower.", "0": "It found no state more than 0.05 eV lower.", "−1": "It found no state more than 0.05 eV lower."}}}, "HSE06": {"method": {"name": "HSE06 supercell at one k-point, with the atoms relaxed from where r²SCAN left them after a search in PBEsol, and corrected for its size, with r²SCAN's changes of energy in a larger supercell of 96 atoms", "program": "Our DFT code, after the semilocal runs in VASP 6.6.1, with our own scripts for the search, the relaxations and the size correction", "known_error": "As it's run here, against 33 measured levels of 4d and 5d metals on a site (21 in Si or Ge), this method was 0.12 eV off on average, or 10% of the gap (32% at worst), and mostly too high, where guessing mid-gap is 26% off. Any that it didn't find in the gap (6) count as at its edge. That passed our mark. The tests of the method as it's run here weren't blind: the calculation, and our rules for which values count, were refined after results on those cases had been seen, though nothing was fitted to them."}, "values": {"host_band_gap_eV": 3.03, "stable_charges": [2, 1, 0, -1], "transition_levels": [{"charges": "+2/+1", "above_valence_band_eV": 1.03, "below_conduction_band_eV": 2.01}, {"charges": "+1/0", "above_valence_band_eV": 1.77, "below_conduction_band_eV": 1.26}, {"charges": "0/-1", "above_valence_band_eV": 2.62, "below_conduction_band_eV": 0.41}], "capture_of_a_carrier": {"charge_before": 0, "captures": "hole", "zero_phonon_line_eV": 1.77, "relaxation_energy_eV": 0.35, "mean_phonon_energy_meV": 31, "huang_rhys_factor": 11.2, "classical_barrier_to_nonradiative_capture_eV": 1.44, "emission_peak_if_radiative_eV": 1.42, "emission_width_at_300_K_eV": 0.33}}}, "DD-RSH-CAM": {"method": {"name": "DD-RSH-CAM supercell at one k-point, with the atoms relaxed from where r²SCAN left them after a search in PBEsol, and corrected for its size, with r²SCAN's changes of energy in a larger supercell of 96 atoms", "program": "Our DFT code, after the semilocal runs in VASP 6.6.1, with our own scripts for the search, the relaxations and the size correction", "known_error": "As it's run here, against 31 measured levels of 4d and 5d metals on a site (21 in Si or Ge), this method was 0.17 eV off on average, or 13% of the gap (32% at worst), and mostly too high, where guessing mid-gap is 25% off. Any that it didn't find in the gap (6) count as at its edge. That passed our mark. It gave no value for 2 more. The tests of the method as it's run here weren't blind: the calculation, and our rules for which values count, were refined after results on those cases had been seen, though nothing was fitted to them."}, "values": {"host_band_gap_eV": 3.71, "stable_charges": [2, 1, 0, -1], "transition_levels": [{"charges": "+2/+1", "above_valence_band_eV": 1.27, "below_conduction_band_eV": 2.44}, {"charges": "+1/0", "above_valence_band_eV": 2.1, "below_conduction_band_eV": 1.6}, {"charges": "0/-1", "above_valence_band_eV": 3.04, "below_conduction_band_eV": 0.67}]}}}, "formation_energy_from_the_elements_in_mid_gap": {"about": "The guest comes from its element at 0 K, and any atom that it replaces returns to its own, so no compound limits their chemical potentials. The Fermi level is in the middle of HSE06's gap, and each method has its own lowest charge there. The elements have r²SCAN's structures and magnetic orders in each method, but for weak moments and moves worth under 0.05 eV, and any change that r²SCAN found in a larger supercell is added in each. Unless it's noted otherwise, the r²SCAN and rev-vdW-DF2 values are VASP's, shifted by our DFT code's difference from it on single points in r²SCAN. The HSE06 value comes from the same code and supercells as its levels, with no dispersion forces. The rev-vdW-DF2 value comes from single points in VASP on r²SCAN's structures and spins, at each charge within 0.5 eV of the lowest in r²SCAN. HSE06's and rev-vdW-DF2's formation energies haven't been checked against measurements. HSE06's value rests on elemental Mo, and a hybrid is poorly suited to a metal with partly filled d bands.", "r²SCAN": {"program": "VASP, shifted towards our DFT code", "charge": 1, "energy_eV": 3.02}, "HSE06": {"program": "our DFT code", "charge": 1, "energy_eV": 2.99, "by_charge_with_fermi_level_at_valence_band_top_eV": {"+2": 0.44, "+1": 1.47, "0": 3.24, "−1": 5.86}}, "rev-vdW-DF2": {"program": "VASP, shifted towards our DFT code", "charge": 1, "energy_eV": 3.44}, "agreement": {"on_the_sign": "they agree", "spread_eV": 0.45, "spread_as_percent_of_the_mean_size": 14}}, "explaining_quantities": {"about": "These are for the first supercell, and the charges that came out stable, except those whose energy is only an estimate. Each functional relaxes from the last one's structure, and stops once it's predicted to gain under 8 meV more (16 in r²SCAN, after its first step), so distances may be a few hundredths of an Å off its own minimum, or still the last one's. One k-point can split bonds that should be equal, by as much as 6% for a soft centre in a narrow gap, and so a splitting of that size doesn't show a real distortion. A guest's move off its site may be false too. Orbitals are Kohn–Sham ones at the supercell's one k-point, which misses the band edges, and count from that functional's own valence-band top with no correction for the cell's charge, so they aren't transition levels. The nearest atoms needn't all be bonded.", "host_band_edges_on_r²SCAN's_structure_with_the_mean_potentials_aligned": {"r²SCAN": {"valence_band_top_eV": 0.0, "conduction_band_bottom_eV": 2.4}, "HSE06": {"valence_band_top_eV": -0.42, "conduction_band_bottom_eV": 2.62}}, "host_static_permittivity_in_r²SCAN_principal_values": [8.8, 8.8, 8.8], "r²SCAN": {"moments_and_shares": "within VASP's atomic spheres", "nearest_atoms_of_the_replaced_atom_Å": {"S": [2.34, 2.34, 2.34], "Se": [2.42]}, "by_charge": {"+2": {"nearest_atoms_Å": {"S": [2.34, 2.34, 2.34], "Se": [2.45]}, "guest_off_its_site_Å": 0.03, "largest_move_of_a_host_atom_Å": 0.12, "the_cell's_moment_μB": 2, "moment_on_the_guest_μB": 1.63, "highest_filled_orbital": {"eV": -0.26, "percent_on_the_guest": 52}, "lowest_empty_orbital": {"eV": 1.36, "percent_on_the_guest": 67}}, "+1": {"nearest_atoms_Å": {"S": [2.39, 2.39, 2.39], "Se": [2.49]}, "guest_off_its_site_Å": 0.19, "largest_move_of_a_host_atom_Å": 0.2, "the_cell's_moment_μB": 3, "moment_on_the_guest_μB": 2.34, "highest_filled_orbital": {"eV": 0.95, "percent_on_the_guest": 65}, "lowest_empty_orbital": {"eV": 1.75, "percent_on_the_guest": 69}}, "0": {"nearest_atoms_Å": {"S": [2.43, 2.43, 2.45], "Se": [2.66]}, "guest_off_its_site_Å": 0.28, "largest_move_of_a_host_atom_Å": 0.24, "the_cell's_moment_μB": 4, "moment_on_the_guest_μB": 3.01, "highest_filled_orbital": {"eV": 1.58, "percent_on_the_guest": 67}, "lowest_empty_orbital": {"eV": 2.05, "percent_on_the_guest": 71}}, "-1": {"nearest_atoms_Å": {"S": [2.5, 2.51, 2.51], "Se": [2.79]}, "guest_off_its_site_Å": 0.45, "largest_move_of_a_host_atom_Å": 0.28, "the_cell's_moment_μB": 5, "moment_on_the_guest_μB": 3.55, "highest_filled_orbital": {"eV": 1.99, "percent_on_the_guest": 76}, "lowest_empty_orbital": {"eV": 3.49, "percent_on_the_guest": 33}}}}, "HSE06": {"moments_and_shares": "Hirshfeld's and Voronoi's, in our DFT code", "nearest_atoms_of_the_replaced_atom_Å": {"S": [2.34, 2.34, 2.34], "Se": [2.42]}, "by_charge": {"+2": {"nearest_atoms_Å": {"S": [2.31, 2.31, 2.31], "Se": [2.43]}, "guest_off_its_site_Å": 0.04, "largest_move_of_a_host_atom_Å": 0.11, "the_cell's_moment_μB": 2, "moment_on_the_guest_μB": 1.58, "highest_filled_orbital": {"eV": -0.36, "percent_on_the_guest": 32}, "lowest_empty_orbital": {"eV": 2.08, "percent_on_the_guest": 49}}, "+1": {"nearest_atoms_Å": {"S": [2.37, 2.37, 2.37], "Se": [2.47]}, "guest_off_its_site_Å": 0.2, "largest_move_of_a_host_atom_Å": 0.18, "the_cell's_moment_μB": 3, "moment_on_the_guest_μB": 2.35, "highest_filled_orbital": {"eV": 0.84, "percent_on_the_guest": 47}, "lowest_empty_orbital": {"eV": 2.47, "percent_on_the_guest": 52}}, "0": {"nearest_atoms_Å": {"S": [2.41, 2.41, 2.46], "Se": [2.62]}, "guest_off_its_site_Å": 0.27, "largest_move_of_a_host_atom_Å": 0.23, "the_cell's_moment_μB": 4, "moment_on_the_guest_μB": 3.11, "highest_filled_orbital": {"eV": 1.58, "percent_on_the_guest": 52}, "lowest_empty_orbital": {"eV": 2.89, "percent_on_the_guest": 52}}, "-1": {"nearest_atoms_Å": {"S": [2.48, 2.48, 2.48], "Se": [2.73]}, "guest_off_its_site_Å": 0.42, "largest_move_of_a_host_atom_Å": 0.25, "the_cell's_moment_μB": 5, "moment_on_the_guest_μB": 3.71, "highest_filled_orbital": {"eV": 2.02, "percent_on_the_guest": 57}, "lowest_empty_orbital": {"eV": 4.24, "percent_on_the_guest": 18}}}}, "DD-RSH-CAM": {"moments_and_shares": "Hirshfeld's and Voronoi's, in our DFT code", "nearest_atoms_of_the_replaced_atom_Å": {"S": [2.34, 2.34, 2.34], "Se": [2.42]}, "by_charge": {"+2": {"nearest_atoms_Å": {"S": [2.3, 2.3, 2.31], "Se": [2.38]}, "guest_off_its_site_Å": 0.02, "largest_move_of_a_host_atom_Å": 0.11, "the_cell's_moment_μB": 2, "moment_on_the_guest_μB": 1.61, "highest_filled_orbital": {"eV": -0.45, "percent_on_the_guest": 23}, "lowest_empty_orbital": {"eV": 2.71, "percent_on_the_guest": 48}}, "+1": {"nearest_atoms_Å": {"S": [2.37, 2.38, 2.38], "Se": [2.48]}, "guest_off_its_site_Å": 0.22, "largest_move_of_a_host_atom_Å": 0.2, "the_cell's_moment_μB": 3, "moment_on_the_guest_μB": 2.42, "highest_filled_orbital": {"eV": 0.71, "percent_on_the_guest": 43}, "lowest_empty_orbital": {"eV": 3.09, "percent_on_the_guest": 51}}, "0": {"nearest_atoms_Å": {"S": [2.41, 2.41, 2.45], "Se": [2.61]}, "guest_off_its_site_Å": 0.28, "largest_move_of_a_host_atom_Å": 0.23, "the_cell's_moment_μB": 4, "moment_on_the_guest_μB": 3.16, "highest_filled_orbital": {"eV": 1.61, "percent_on_the_guest": 50}, "lowest_empty_orbital": {"eV": 3.6, "percent_on_the_guest": 51}}, "-1": {"nearest_atoms_Å": {"S": [2.48, 2.48, 2.48], "Se": [2.72]}, "guest_off_its_site_Å": 0.42, "largest_move_of_a_host_atom_Å": 0.26, "the_cell's_moment_μB": 5, "moment_on_the_guest_μB": 3.78, "highest_filled_orbital": {"eV": 2.1, "percent_on_the_guest": 52}, "lowest_empty_orbital": {"eV": 4.92, "percent_on_the_guest": 15}}}}}, "structure": {"host": {"relaxed_in": "r²SCAN", "relaxed_by": "our DFT code", "cell": {"a": 5.459}, "sites": [["Zn", "4e", 0.2564, 0.2564, 0.2564], ["Se", "1a", 0, 0, 0], ["S", "3c", 0, 0.5, 0.5]], "starting_structure": "an ordered model of a disordered alloy, made by putting other elements into a structure from the Materials Project or the Crystallography Open Database and relaxing it with the learned potential PET-OMat"}, "defect_in_r²SCAN": {"supercell_vectors_Å": [[-5.459, -5.459, 5.459], [-5.459, 5.459, 5.459], [-5.459, 0.0, -10.918]], "the_16_nearest_atoms_from_the_guest_by_charge_Å": {"+2": [["S", 1.31, -1.41, 1.33], ["S", -1.42, 1.32, 1.31], ["S", 1.32, 1.32, -1.41], ["Se", -1.42, -1.4, -1.41], ["Zn", 0.04, 2.69, 2.7], ["Zn", 2.69, 2.71, 0.06], ["Zn", 2.71, 0.06, 2.71], ["Zn", -0.1, 2.69, -2.87], ["Zn", 2.69, -0.09, -2.88], ["Zn", 2.7, -2.88, -0.06], ["Zn", -2.89, -0.08, 2.7], ["Zn", -2.89, 2.7, -0.1], ["Zn", -0.07, -2.88, 2.71], ["Zn", 0.02, -2.86, -2.87], ["Zn", -2.88, -2.86, 0.04], ["Zn", -2.88, 0.05, -2.87]], "+1": [["S", 1.32, -1.55, 1.25], ["S", 1.45, 1.12, -1.54], ["S", -1.55, 1.15, 1.42], ["Se", -1.37, -1.53, -1.4], ["Zn", 0.03, 2.48, 2.66], ["Zn", 2.72, 2.48, -0.03], ["Zn", 2.7, -0.16, 2.63], ["Zn", -0.03, 2.46, -2.87], ["Zn", -2.87, 2.49, -0.06], ["Zn", 0.0, -2.99, 2.62], ["Zn", -2.92, -0.24, 2.72], ["Zn", -2.82, -0.16, -2.85], ["Zn", 2.69, -3.0, -0.07], ["Zn", 2.75, -0.24, -2.94], ["Zn", -2.82, -2.98, -0.02], ["Zn", 0.01, -2.98, -2.85]], "0": [["S", 1.4, 1.09, -1.65], ["S", -1.65, 1.1, 1.4], ["S", 1.3, -1.63, 1.28], ["Se", -1.51, -1.58, -1.51], ["Zn", -0.08, 2.39, 2.58], ["Zn", 2.6, 2.38, -0.09], ["Zn", 2.6, -0.22, 2.6], ["Zn", -0.09, 2.39, -2.93], ["Zn", -2.93, 2.39, -0.1], ["Zn", -0.07, -3.04, 2.57], ["Zn", 2.58, -3.03, -0.1], ["Zn", -3.01, -0.29, 2.67], ["Zn", 2.68, -0.29, -3.0], ["Zn", -2.92, -0.25, -2.93], ["Zn", -0.12, -3.01, -2.87], ["Zn", -2.87, -3.01, -0.12]], "-1": [["S", -1.86, 1.2, 1.16], ["S", 1.2, -1.86, 1.17], ["S", 1.19, 1.19, -1.86], ["Se", -1.61, -1.59, -1.63], ["Zn", 2.35, -0.22, 2.32], ["Zn", -0.25, 2.37, 2.33], ["Zn", 2.39, 2.39, -0.29], ["Zn", -3.1, -0.26, 2.42], ["Zn", -0.26, -3.1, 2.42], ["Zn", 2.46, -3.11, -0.3], ["Zn", 2.44, -0.26, -3.13], ["Zn", -0.25, 2.45, -3.14], ["Zn", -3.13, 2.46, -0.29], ["S", 1.08, 1.09, 3.79], ["S", 1.09, 3.82, 1.05], ["S", 3.83, 1.09, 1.05]]}}}, "notes": {"on all the methods": ["Charges from +4 to −4 were calculated, in a supercell of 48 atoms whose images lie 9.5 Å apart. There, at one mean-value k-point, away from Γ, VASP relaxed 86 defect structures with PBEsol, and then, with r²SCAN, the best at each charge that the defect held. A relaxation stops, often at its first step in the second functional, once it is predicted to gain under 4 meV more in the first or 8 meV in the second (16 after its first step), and that gain is counted. One that runs out of steps may have up to 50 meV left. The size correction (after Kumagai and Oba) uses a static permittivity of 8.8. Of the structures in PBEsol, 28 began from random distortions, at charges of +3, +2, +1, 0 and −2. Where PBEsol left other forms near the best there, the lowest few were relaxed in r²SCAN too. Last, seven in PBEsol began from the best structure of a nearby charge, which led to a lower state at a charge of −1. That stage, with its finds carried to nearby charges, lowered the first supercell's own state by 0.96 eV at −1.", "Only the nearest neighbours are listed, so longer bonds may be left out.", "Every value leaves out spin–orbit coupling, which in r²SCAN narrows the host's gap by 0.05 eV (2%).", "The host was relaxed with its symmetry kept. On a coarser k-mesh that both codes took, VASP's gap with the supercell's PAW files differs from our DFT code's in HSE06 by −0.020 eV (−0.7%), and in DD-RSH-CAM by −0.018 eV (−0.5%).", "DD-RSH-CAM's share of exact exchange comes from the electronic permittivity in r²SCAN, and wasn't made self-consistent. Fitted to the screening in the random-phase approximation on r²SCAN's bands, its inverse range is 1.28 Å⁻¹.", "The search can still miss a lower structure. In 91 settled defects of a random sample, twelve further random starting structures at each charge that they held lowered the least energy at some Fermi level by over 0.1 eV in 11, in r²SCAN's first supercell. The median of those falls was 0.4 eV (17% of the gap), and the largest 1.9 eV. Counting unstable charges too, 27 of 424 states fell by over 0.1 eV. This record's values include no such further random structures.", "To scale any error here, 0.1 eV is 3.3% of this crystal's gap in HSE06. The tests and other runs of ours that the methods' notes cite mostly used earlier builds of the programs."], "on r²SCAN": ["Aligned by the mean electrostatic potential, HSE06's valence-band top lies 0.42 eV below r²SCAN's, and its conduction-band bottom 0.22 eV above r²SCAN's, whose gap is 2.40 eV with the supercell's settings. Unless it is said below, a deep level stays put while those edges move, so its depth changes by that edge's shift.", "With r²SCAN, VASP also relaxed the states that are stable or nearly so in a larger supercell, of 96 atoms whose images lie 13.4 Å apart, and corrected them likewise. That changed their energies by −0.09 eV at +2, +0.02 eV at +1, −0.01 eV at 0, −0.04 eV at −1 and +0.04 eV at −2. The results include those changes, while the structures and the relaxation that follows a capture are the first cell's. Any other charge takes the change of the nearest one that was repeated. Counting from the valence-band top, the first cell alone gave (+2/+1) at 1.08 eV; (+1/0) at 1.91 eV; (0/−1) at 2.61 eV. A still larger cell might move (+2/+1) by up to as much again, either way.", "At a charge of +2, with two unpaired electrons and 91% of the atoms' spin on one Mo, it has 3 S at 2.34 Å and 1 Se at 2.45 Å, where Zn had 3 S at 2.34 Å and 1 Se at 2.42 Å. At a charge of +1, with three unpaired electrons and 91% of the atoms' spin on one Mo, it has 3 S at 2.39 Å and 1 Se at 2.49 Å, where Zn had 3 S at 2.34 Å and 1 Se at 2.42 Å. At a charge of 0, with four unpaired electrons and 92% of the atoms' spin on one Mo, it has 3 S at 2.44 Å and 1 Se at 2.66 Å, where Zn had 3 S at 2.34 Å and 1 Se at 2.42 Å, and lies 0.3 Å off the site. At a charge of −1, with five unpaired electrons and 91% of the atoms' spin on one Mo, it has 3 S at 2.51 Å and 1 Se at 2.79 Å, where Zn had 3 S at 2.34 Å and 1 Se at 2.42 Å, and lies 0.4 Å off the site.", "These energies put the crystal 8 meV per atom above its competing phases of other formulas, which is within the functional's error, so it is taken as level with them, which narrows the chemical potentials' range or fixes them.", "Of that relaxation, 0.11 eV is the correction for the cell's size, mostly for the ions' polarisation beyond it. The motion and its forces are only those within the cell. By the forces that set off that motion, the phonons' mean energy is 29 meV, and so the Huang–Rhys factor is 15. That makes the band 0.26 eV wide at half its height in the cold, and 0.37 eV at 300 K. The two states' parabolas cross 1.2 eV up, which is the classical barrier to capture without light. Any error in HSE06's gap passes into these energies. Stiff modes rule the phonons' mean energy, so the Huang–Rhys factor is a lower bound. This isn't the light of a transition within Mo's own d or f shells, which wasn't calculated. In our tests of an earlier version of this method in GaN, emission peaks were 0.15 to 0.9 eV too low, or 4 to 26% of its gap.", "Where Mo has a partly filled d or f shell, its levels are less sure, since r²SCAN misplaces such a shell.", "With the Fermi level at the valence-band top, the formation energy is 0.90 eV at a charge of +4, 13.11 eV at −3 and 17.67 eV at −4. By these runs those charges are never stable, and in a larger cell the defect may not keep them.", "With the Fermi level less than 0.09 eV above the valence-band top its energy is below zero, so it would form until it had pushed the Fermi level back.", "The size correction reaches 2.2 eV in the first supercell, so the energy at a charge of +3 is less sure. HSE06 often makes so wide a gap too narrow, by a few tenths of an eV or, in the widest, by over 2 eV, so levels may lie further from one edge or both than is given, and one just inside the true gap may be missed. The edges' error also passes into the formation energies of charged states, and of those with a shallow or localised carrier.", "The chemical potentials rest on energies at 0 K in r²SCAN, by our DFT code, of the elements, the host and any competing phases, each relaxed within its symmetry and searched for lower magnetic states in small cells. Those phases were picked from lists of known and predicted crystals by earlier calculations and learned potentials' estimates, so one may have been missed. Unmeasured cells that seem to be only the host with a little of the guest weren't counted."], "on HSE06": ["Our DFT code then relaxed the perfect cell and 13 of the defect's structures in HSE06, on the same lattice. The perfect cell's atoms hardly moved. The valence-band top and the gap of 3.03 eV are HSE06's by our DFT code for the crystal's own cell, whose atoms were relaxed likewise, but on a k-mesh and with its symmetry kept. That hardly changed the gap.", "At each structure's end our DFT code searched for a lower electronic state, with the net spin free. The atoms were held in that search, so it can miss a state that is lower only once they have moved. For the states that count it found none more than 0.03 eV lower.", "With r²SCAN, VASP also relaxed the states that are stable or nearly so in a larger supercell, of 96 atoms whose images lie 13.4 Å apart, and corrected them likewise. That changed their energies by −0.09 eV at +2, +0.02 eV at +1, −0.01 eV at 0, −0.04 eV at −1 and +0.04 eV at −2. HSE06 wasn't run in that cell, and its energies at those charges are given the same changes. A still larger cell might move a level by up to as much again, either way. Any other charge takes the change of the nearest one that was repeated.", "As the Fermi level rises through the gap, the defect's charge goes from +2 to +1, then 0, then −1. (+2/+1) lies 1.03 eV above the valence-band top and 2.01 eV below the conduction-band bottom. (+1/0) lies 1.77 eV above the valence-band top and 1.26 eV below the conduction-band bottom. (0/−1) lies 2.62 eV above the valence-band top and 0.41 eV below the conduction-band bottom.", "Counting from the valence-band top, the study from r²SCAN's energies, in the same gap, has (+2/+1) at 1.18 eV; (+1/0) at 1.88 eV; (0/−1) at 2.59 eV.", "At a charge of +2, with two unpaired electrons and 79% of the atoms' spin on one Mo, it has 3 S at 2.31 Å and 1 Se at 2.43 Å, where Zn had 3 S at 2.34 Å and 1 Se at 2.42 Å. At a charge of +1, with three unpaired electrons and 78% of the atoms' spin on one Mo, it has 3 S at 2.37 Å and 1 Se at 2.47 Å, where Zn had 3 S at 2.34 Å and 1 Se at 2.42 Å. At a charge of 0, with four unpaired electrons and 78% of the atoms' spin on one Mo, it has 3 S at 2.41 to 2.46 Å and 1 Se at 2.62 Å, where Zn had 3 S at 2.34 Å and 1 Se at 2.42 Å, and lies 0.3 Å off the site. At a charge of −1, with five unpaired electrons and 74% of the atoms' spin on one Mo, it has 3 S at 2.48 Å and 1 Se at 2.73 Å, where Zn had 3 S at 2.34 Å and 1 Se at 2.42 Å, and lies 0.4 Å off the site.", "The defect's own relaxation in HSE06 gained 0.05 eV at +4, 0.01 eV at +3, 0.03 eV at +2, 0.00 eV at +1, 0.01 eV at 0, 0.02 eV at −1, 0.01 eV at −2, 0.02 eV at −3 and 0.03 eV at −4.", "At a charge of 0 the defect can capture a hole from the valence-band top, which frees 1.77 eV. The atoms then move, by 2.0 amu^½ Å in mass-weighted distance, and give 0.35 eV to phonons, so the emission peaks at 1.42 eV. Of that relaxation, 0.12 eV is the correction for the cell's size, mostly for the ions' polarisation beyond it. The motion and its forces are only those within the cell. By the forces that set off that motion, the phonons' mean energy is 31 meV, and so the Huang–Rhys factor is 11. That makes the band 0.25 eV wide at half its height in the cold, and 0.33 eV at 300 K. The two states' parabolas cross 1.4 eV up, which is the classical barrier to capture without light. Any error in HSE06's gap passes into these energies. Stiff modes rule the phonons' mean energy, so the Huang–Rhys factor is a lower bound. This isn't the light of a transition within Mo's own d or f shells, which wasn't calculated. This hybrid's light, as it's calculated here, wasn't checked against measurement.", "Where Mo has a partly filled d or f shell, its levels are less sure, since its starting structures and spins come from semilocal functionals, and a hybrid too can misplace such a shell.", "HSE06 often makes so wide a gap too narrow, by a few tenths of an eV or, in the widest, by over 2 eV, so levels may lie further from one edge or both than is given, and one just inside the true gap may be missed."], "on DD-RSH-CAM": ["Our DFT code then relaxed the perfect cell and 13 of the defect's structures in DD-RSH-CAM, on the same lattice. The perfect cell's atoms hardly moved. The valence-band top and the gap of 3.71 eV are DD-RSH-CAM's by our DFT code for the crystal's own cell, whose atoms were relaxed likewise, but on a k-mesh and with its symmetry kept. That widened the gap by 0.01 eV. DD-RSH-CAM's share of exact exchange falls from 100% at short range to 18% at long range, which is the inverse of the crystal's electronic permittivity, and is half way between at 0.4 Å.", "At each structure's end our DFT code searched for a lower electronic state, with the net spin free. The atoms were held in that search, so it can miss a state that is lower only once they have moved. For the states that count it found none more than 0.03 eV lower.", "With r²SCAN, VASP also relaxed the states that are stable or nearly so in a larger supercell, of 96 atoms whose images lie 13.4 Å apart, and corrected them likewise. That changed their energies by −0.09 eV at +2, +0.02 eV at +1, −0.01 eV at 0, −0.04 eV at −1 and +0.04 eV at −2. DD-RSH-CAM wasn't run in that cell, and its energies at those charges are given the same changes. A still larger cell might move a level by up to as much again, either way. Any other charge takes the change of the nearest one that was repeated.", "As the Fermi level rises through the gap, the defect's charge goes from +2 to +1, then 0, then −1. (+2/+1) lies 1.27 eV above the valence-band top and 2.44 eV below the conduction-band bottom. (+1/0) lies 2.10 eV above the valence-band top and 1.60 eV below the conduction-band bottom. (0/−1) lies 3.04 eV above the valence-band top and 0.67 eV below the conduction-band bottom.", "Counting from the valence-band top, the study from r²SCAN's energies, in HSE06's gap of 3.0 eV, has (+2/+1) at 1.18 eV; (+1/0) at 1.88 eV; (0/−1) at 2.59 eV.", "At a charge of +2, with two unpaired electrons and 80% of the atoms' spin on one Mo, it has 3 S at 2.30 Å and 1 Se at 2.38 Å, where Zn had 3 S at 2.34 Å and 1 Se at 2.42 Å. At a charge of +1, with three unpaired electrons and 81% of the atoms' spin on one Mo, it has 3 S at 2.38 Å and 1 Se at 2.48 Å, where Zn had 3 S at 2.34 Å and 1 Se at 2.42 Å. At a charge of 0, with four unpaired electrons and 79% of the atoms' spin on one Mo, it has 3 S at 2.41 to 2.45 Å and 1 Se at 2.61 Å, where Zn had 3 S at 2.34 Å and 1 Se at 2.42 Å, and lies 0.3 Å off the site. At a charge of −1, with five unpaired electrons and 76% of the atoms' spin on one Mo, it has 3 S at 2.48 Å and 1 Se at 2.72 Å, where Zn had 3 S at 2.34 Å and 1 Se at 2.42 Å, and lies 0.4 Å off the site.", "The defect's own relaxation in DD-RSH-CAM gained 0.09 eV at +4, 0.03 eV at +3, 0.05 eV at +2, 0.01 eV at +1, 0.01 eV at 0, 0.03 eV at −1, 0.04 eV at −2, 0.06 eV at −3 and 0.07 eV at −4.", "At a charge of 0 the defect can capture a hole from the valence-band top, which frees 2.10 eV. Of that relaxation, 0.12 eV is the correction for the cell's size, mostly for the ions' polarisation beyond it. The motion and its forces are only those within the cell. By the forces that set off that motion, the phonons' mean energy is 32 meV, and so the Huang–Rhys factor is 11. That makes the band 0.25 eV wide at half its height in the cold, and 0.34 eV at 300 K. The two states' parabolas cross 2.1 eV up, which is the classical barrier to capture without light. Any error in DD-RSH-CAM's gap passes into these energies. Stiff modes rule the phonons' mean energy, so the Huang–Rhys factor is a lower bound. This isn't the light of a transition within Mo's own d or f shells, which wasn't calculated. This hybrid's light, as it's calculated here, wasn't checked against measurement.", "Where Mo has a partly filled d or f shell, its levels are less sure, since its starting structures and spins come from semilocal functionals, and a hybrid too can misplace such a shell."]}, "run_times": ["HSE06 single point, with a search for lower states, in our DFT code, 2 runs (48 atoms): 111 to 494 s each on 8 vCPUs (AMD EPYC, Intel Xeon).", "HSE06 relaxation, with a search for lower states, in our DFT code, 14 runs (48 atoms): 55 to 880 s each on 8 vCPUs (AMD EPYC, Intel Xeon).", "HSE06 band edges of the host in our DFT code (8 atoms): 5 s on 16 vCPUs (AMD EPYC).", "HSE06 relaxation of the host's own cell in our DFT code (8 atoms): 12 s on 8 vCPUs (AMD EPYC).", "HSE06 band edges of the host in our DFT code (8 atoms): 9 s on 8 vCPUs (AMD EPYC).", "DD-RSH-CAM single point, with a search for lower states, in our DFT code, 2 runs (48 atoms): 128 to 783 s each on 8 vCPUs (AMD EPYC, Intel Xeon).", "DD-RSH-CAM relaxation, with a search for lower states, in our DFT code, 14 runs (48 atoms): 63 to 1,778 s each on 8 vCPUs (AMD EPYC, Intel Xeon).", "DD-RSH-CAM band edges of the host in our DFT code (8 atoms): 8 s on 16 vCPUs (AMD EPYC).", "DD-RSH-CAM relaxation of the host's own cell in our DFT code (8 atoms): 11 s on 8 vCPUs (AMD EPYC).", "DD-RSH-CAM band edges of the host in our DFT code (8 atoms): 12 s on 8 vCPUs (AMD EPYC).", "HSE06 single point of a reference in our DFT code, 2 runs (1 to 2 atoms): 11 to 15 s each on 8 vCPUs (AMD EPYC).", "r²SCAN single point, with a search for lower states, in our DFT code, 5 runs (48 atoms): 29 to 171 s each on 8 vCPUs (AMD EPYC, Intel Xeon).", "r²SCAN single point of a reference in our DFT code, 2 runs (1 to 2 atoms): 4 s each on 8 vCPUs (AMD EPYC)."]}